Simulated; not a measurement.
{"formula": "Ba2AlSbO6", "space_group": "Fm-3m", "property": "surface energy and band edges", "of": {"face": "(3 1 1)", "termination": "half a plane of Sb, with BaO3 at 0.60 Å beneath it as cut"}, "method": {"name": "r²SCAN on a slab, with HSE06 for the band edges that are marked so", "program": "dft", "known_error": "In our tests on ten faces, ionisation energies were on average 0.4 eV off in HSE06 and 0.8 in r²SCAN, and up to 1.1 and 1.7 too low (MgO), and seven faces' affinities 0.3 and 0.4 eV off on average, and up to 0.9 and 1.2; the surface energy is untested."}, "notes": ["The band edges are the crystal's own, and leave out the face's states in the gap.", "The cut leaves half of one plane on each side, and a face that ends in a whole plane can have very different values.", "The cut breaks 26.6 Ba–O (2.82 Å), 5.7 Sb–O (2.01 Å) and 3.8 Al–O (1.97 Å) bonds per nm², for the two new faces together.", "The slab is bare and stoichiometric. A learned potential (PET-OMat) chose its cut and starting positions, from which r²SCAN relaxed it, with its middle held. A reconstruction may have been missed.", "The values leave out spin–orbit coupling.", "The remaining notes are on the crystal's structure and ground state.", "The gap in r²SCAN is typically 20 to 30% too narrow, by our tests."], "caution": "Some of these results are doubtful; see the notes after them.", "values": {"surface_energy_J_per_m2": 1.09, "ionisation_energy_eV": 5.37, "electron_affinity_eV": 3.06, "ionisation_energy_hse06_eV": 6.12, "electron_affinity_hse06_eV": 2.85, "gap_at_face_eV": 1.53, "filled_surface_states_above_valence_top_eV": 0.78, "tensile_surface_stress_averaged_over_directions_N_per_m": 0.9, "outer_atoms_move_out_from_slab_middle_A": {"Sb": 0.4}}, "structure": {"cell": {"a": 7.971}, "sites": [["Ba", "8c", 0.25, 0.25, 0.25], ["Al", "4a", 0, 0, 0], ["Sb", "4b", 0.5, 0.5, 0.5], ["O", "24e", 0.2477, 0, 0]], "relaxed_in": "r²SCAN", "starting_structure": "a calculated one from the Alexandria database", "slab": {"atoms": 160, "thickness_A": 19.2, "surface_cell": {"a": 5.64, "b": 18.69, "gamma": 90.0}}}, "ground_state": {"method": "r²SCAN", "program": "dft", "energy_above_hull_meV_per_atom": 14, "magnetic_order": "none"}, "notes_on_the_results": {"notes": ["Relaxing forms new O–O bonds of 1.54 Å.", "It moves O atoms by up to 1.2 Å, so the values are of a face that has rearranged, and may no longer end as it was cut.", "The remaining notes are on the crystal's structure and ground state.", "Another structure of this formula, one from our own calculations in space group R-3m, lies 9 meV per atom below the crystal."]}, "run_times": {"this_property": ["The learned potential PET-OMat, first guess at the structure, which DFT may not use (10 atoms): 9 s on 4 vCPUs (AMD EPYC).", "The learned potential PET-OMat, screening and relaxations of candidate slabs, 3 runs (at most 128 atoms): from 37 s (1 face) to 5.5 min (8 faces) on 16 vCPUs (AMD EPYC), summing to 8.3 min.", "r²SCAN relaxation in a fixed cell, 8 runs (cell with vacuum): from 10 s (50 atoms, 9 k-points, 6 steps) to 76 s (160 atoms, 3 k-points, 7 steps) on 16 vCPUs (AMD EPYC), summing to 4.6 min.", "r²SCAN single point, 8 runs (cell with vacuum): from 16 s (50 atoms, 25 k-points) to 2.1 min (160 atoms, 8 k-points) on 16 vCPUs (AMD EPYC), summing to 5.3 min.", "r²SCAN single point, 9 runs: from 11 s (10 atoms, 112 k-points) to 53 s (50 atoms, 16 k-points, cell with vacuum) on 4 vCPUs (AMD EPYC), summing to 3.9 min.", "r²SCAN single point with band energies, 4 runs (cell with vacuum): from 35 s (50 atoms, 25 k-points, bands at 17 k-points) to 3.8 min (160 atoms, 8 k-points, bands at 13 k-points) on 16 vCPUs (AMD EPYC), summing to 6.3 min.", "r²SCAN single point with band energies (10 atoms, 4×4×4 k-mesh, bands at 1 k-point): 6 s on 4 vCPUs (AMD EPYC).", "HSE06 single point (10 atoms, 4×4×4 k-mesh): 8 s on 16 vCPUs (AMD EPYC).", "HSE06 single point, 4 runs (cell with vacuum): from 24 s (30 atoms, 9 k-points) to 3.1 min (100 atoms, 3 k-points) on 16 vCPUs (AMD EPYC), summing to 5.3 min.", "Together these used 8.3 vCPU-hours.", "These runs were for 4 cuts of its faces together."]}}